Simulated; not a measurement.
{"formula": "ZnBe3Se4", "space_group": "P-43m", "property": "point defect", "of": {"defect": "N on Se's site"}, "method": {"name": "r²SCAN supercell at one k-point, searched from several starting structures in PBEsol, corrected for its size, and set against HSE06's band edges", "program": "VASP 6.6.1, with our DFT code for the band edges and the permittivity, and pydefect 0.10.1 for the correction", "known_error": "Twenty-four acceptors' levels were 0.26 eV from measured ones on average, and mostly too deep; formation energies were 0.5 eV off for Schottky and Frenkel pairs, nearly all in halides, and a like calculation of neutral oxygen vacancies was 0.8 eV off."}, "notes": ["Charges from +1 to −1 were calculated, in a supercell of 64 atoms whose images lie 10.6 Å apart. There, at one mean-value k-point, away from Γ, VASP relaxed nine defect structures with PBEsol, and then, with r²SCAN, the best at each charge that the defect held. A relaxation stops, often at its first step in the second functional, once it is predicted to gain under 4 meV more in the first or 8 meV in the second, and that gain is counted. One that runs out of steps may have up to 50 meV left. The size correction (after Kumagai and Oba) uses a static permittivity of 8.1.", "The remaining notes are on the crystal's structure and ground state.", "The gap in r²SCAN is typically 20 to 30% too narrow, by our tests."], "caution": "Some of these results are doubtful; see the notes after them.", "values": {"host_band_gap_eV": 3.56, "stable_charges": [0, -1], "transition_levels": [{"charges": "0/-1", "above_valence_band_eV": 0.19, "below_conduction_band_eV": 3.37, "kind": "shallow acceptor"}], "formation_energy_with_fermi_level_at_valence_band_top_eV": {"0": 2.82, "-1": 3.01}, "formation_energy_with_fermi_level_in_mid_gap_eV": 1.23, "growth_for_these_energies": {"favours_the_defect": "most", "chemical_potentials_from_elements_at_0_K_eV": {"N": -1.03, "Se": -0.53}, "in_equilibrium_with": ["the phases into which the crystal would decompose, in its place", "N₂ gas at 1000 K and 1 bar", "solid BeSe from the Materials Project", "solid Be₃N₂ from the Materials Project"]}}, "structure": {"cell": {"a": 5.293}, "sites": [["Zn", "1a", 0, 0, 0], ["Be", "3c", 0, 0.5, 0.5], ["Se", "4e", 0.2618, 0.2618, 0.2618]], "relaxed_in": "r²SCAN", "starting_structure": "a calculated one, made by putting other elements into a structure from the Materials Project or the Crystallography Open Database and relaxing it with the learned potential PET-OMat"}, "ground_state": {"method": "r²SCAN", "program": "our DFT code", "energy_above_hull_meV_per_atom": 25, "magnetic_order": "none"}, "notes_on_the_results": {"notes": ["Aligned by the mean electrostatic potential, HSE06's valence-band top lies 0.34 eV below r²SCAN's, and its conduction-band bottom 0.06 eV above r²SCAN's, whose gap is 3.17 eV with the supercell's settings. Unless it is said below, a deep level stays put while those edges move, so its depth changes by that edge's shift.", "The level (0/−1) is shallow: no deeper state of its hole was found by a search that began in PBEsol, and a hydrogen-like model with a calculated band mass of 0.92 free-electron masses binds it by roughly 0.19 eV.", "At a charge of −1, it has 3 Be at 1.69 Å and 1 Zn at 2.01 Å, where Se had 3 Be at 2.26 Å and 1 Zn at 2.40 Å.", "These energies put the crystal 25 meV per atom above its competing phases of other formulas, which is within the functional's error, so it is taken as level with them, which narrows the chemical potentials' range or fixes them.", "With the Fermi level at the valence-band top, the formation energy is 4.04 eV at a charge of +1. By these runs that charge is never stable, and in a larger cell the defect may not keep it.", "N₂ is taken as no richer than at 1000 K and 1 bar, and all else is at 0 K. With the Fermi level less than 0.55 eV below the conduction-band bottom its energy is below zero, so it would form until it had pushed the Fermi level back.", "Only the nearest neighbours are listed, so longer bonds may be left out. HSE06 often makes so wide a gap too narrow, by a few tenths of an eV or, in the widest, by over 2 eV, so levels may lie further from one edge or both than is given, and one just inside the true gap may be missed. The edges' error also passes into the formation energies of charged states, and of those with a shallow or localised carrier."]}, "run_times": {"this_property": ["Our DFT code, r²SCAN single point (8 atoms, 54 k-points): 6 s on 4 vCPUs (AMD EPYC).", "Our DFT code, HSE06 single point (8 atoms, 32 k-points): 10 s on 16 vCPUs (AMD EPYC).", "Our DFT code, r²SCAN single point with band energies (8 atoms, 128 k-points, bands at 4 k-points): 9 s on 4 vCPUs (AMD EPYC).", "Our DFT code, r²SCAN DFPT Γ-point phonons, permittivity and Born charges with their ground state (8 atoms, 54 k-points, further k-points of its own for the field's response): 44 s on 4 vCPUs (AMD EPYC).", "pydefect, finite-size charge corrections, 8 runs: 2 to 3 s each on 4 vCPUs (AMD EPYC), summing to 23 s.", "Its runs, timed or not, include those on the perfect crystal, and any on an element, but not those behind its hull of competing phases."]}}